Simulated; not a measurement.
{"formula": "BaAu3Al2", "space_group": "Cmcm", "property": "optical response and colour of a metal", "method": {"name": "r²SCAN", "program": "dft", "known_error": "In our tests on 21 metals, its reflectance near 633 nm missed the measured one by 4 percentage points in the median, but by 19 to 28 in copper, TiN and AuAl₂, and in an earlier test by 38 in VN."}, "notes": ["The spectrum is that of independent particles, without local fields or spin–orbit coupling. The free electrons' damping isn't calculated, but taken as 0.1 eV. The transitions between bands are smeared by 0.1 eV, and their lifetimes, which would smooth peaks and dips, are left out.", "A reflectance is a flat surface's at normal incidence, and the colour is that of its mirror reflection in daylight. They and ε are means over polarisations. The film is free-standing and has that mean ε, and the sunlight is AM1.5G. The sphere is far smaller than the wavelength, and a value for a range is a mean over photon energy. The dip is the lowest clear local minimum from 390 to 750 nm, and its place is only rough.", "r²SCAN puts the filled d bands of Au too high, so any transitions from them begin too low, in a true metal by some tenths of an eV.", "The lowest plasmon is taken as the first energy at which ε₁ rises through zero with an ε₂ under 2, or under 5 if that zero is sharp."], "values": {"unscreened_plasma_energy_of_free_electrons_eV": 3.52, "least_unscreened_plasma_energy_over_polarisations_eV": 2.94, "polarisation_of_plasmon_and_onset": "along b", "lowest_plasmon_eV": null, "interband_onset_eV": null, "reflectance_percent": {"450 nm": 49, "550 nm": 50, "633 nm": 52, "650 nm": 52}, "permittivity_at_633_nm": {"ε1": -2.3, "ε2": 16}, "dip_in_reflectance": {"wavelength_nm": 470, "reflectance_percent": 48}, "interband_ε2": {"0.5 eV": 62, "0.75 eV": 45, "1 eV": 35, "1.25 eV": 25, "1.5 eV": 20, "2 eV": 15, "3 eV": 12, "5 eV": 5.7}, "plasmonic_quality_−ε1/ε2_at_633_nm": 0.14, "colour_CIELAB": {"L*": 76, "a*": 1, "b*": 2, "C*": 2}, "sunlight_absorbed_by_an_opaque_piece_percent": 41, "daylight_through_a_10_nm_film_percent": 30, "width_of_hyperbolic_range_eV": 0.0, "absorption_of_a_small_sphere_in_water_um2_per_um3": {"400 to 700 nm": 19, "700 to 1350 nm": 6.4}, "mean_interband_ε2_from_800_to_2500_nm": 36}, "structure": {"cell": {"a": 11.115, "b": 8.397, "c": 5.591}, "sites": [["Ba", "4c", 0, 0.1689, 0.25], ["Au", "4c", 0, 0.5759, 0.25], ["Au", "8g", 0.197, 0.7907, 0.25], ["Al", "8e", 0.3054, 0, 0]], "relaxed_in": "r²SCAN", "starting_structure": "a calculated one from the Alexandria database"}, "ground_state": {"method": "r²SCAN", "program": "dft", "energy_above_hull_meV_per_atom": 0, "magnetic_order": "none"}, "notes_on_the_results": {"notes": ["The free electrons' plasma energy is 3.52 eV (2.9 along a, 3.8 along b and 3.8 along c). The plasmon is given for light polarised along b, where the crystal conducts best. That polarisation's ε₁ first rises through zero at 1.87 eV, but with an ε₂ of 11 that is too damped to count as a plasmon. That polarisation has no plasmon up to 19 eV.", "For light polarised along b, the ε₂ of the transitions between bands is already over 1 at 0.3 eV, the lowest energy that is looked at, so no onset is given.", "At 633 nm, by axis, ε is −3.1 + 15i along a, 0.84 + 13i along b and −4.5 + 20i along c. Depending on the polarisation, it reflects 54% along a, 45% along b and 58% along c, a contrast of 13 points.", "The absorption of a small sphere of it in water has no strong, clear peak between 0.5 and 5 eV, but rises to 87 μm² per μm³ by 5 eV. The sphere's plasmon needs ε₁ near −3.5 and a small ε₂.", "From 7.27 eV to 8 eV, the highest that is looked at, ε₁ is negative for one polarisation and positive for another, and that is the widest of several such stretches. But to count as hyperbolic it has to be larger in size than ε₂ in both, and no such range is 0.05 eV wide. Within that stretch it comes nearest at 7.86 eV, where ε is −0.19 + 2.6i along a, −0.30 + 2.3i along b and 0.29 + 2.3i along c."]}, "run_times": {"this_property": ["r²SCAN single point with independent-particle optics (12 atoms, 240 k-points, 120-point k-mesh for the optics, 158 bands, k·p interpolation between the k-points): 2.0 min on 4 vCPUs (AMD EPYC)."]}}